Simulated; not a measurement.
{"formula": "Zr4ZnGa", "space_group": "I422", "property": "electric field gradients and quadrupole couplings", "method": {"name": "r²SCAN", "program": "dft", "known_error": "In our tests on 74 crystals, 83 quadrupole couplings of various elements lay typically 10% from the measured ones, and within 25% four times in five, though small ones can be far off."}, "notes": ["The gradients are for atoms at rest. Vzz is the tensor's principal value of largest size. A coupling is the size of eQVzz/h, for the isotope's tabulated quadrupole moment Q (Stone, IAEA, INDC(NDS)-0833, 2021)."], "caution": "Some of these results are doubtful; see the notes after them.", "values": {"sites": {"Zr": {"Vzz_1e21_V_per_m2": -5.1, "asymmetry": 0.6, "isotope": "91Zr", "quadrupole_coupling_size_MHz": 21.7, "highest_NQR_line_MHz": 6.13}, "Zn": {"Vzz_1e21_V_per_m2": 4.18, "asymmetry": 0.0, "isotope": "67Zn", "quadrupole_coupling_size_MHz": 12.3, "highest_NQR_line_MHz": 3.7}, "Ga": {"Vzz_1e21_V_per_m2": 7.22, "asymmetry": 0.0, "Vzz_axis": "along c (towards a neighbouring Zn)", "isotope": "69Ga", "quadrupole_coupling_size_MHz": 29.9, "highest_NQR_line_MHz": 14.9}}}, "structure": {"cell": {"a": 6.923, "c": 5.042}, "sites": [["Zr", "8j", 0.1525, 0.6525, 0.25], ["Zn", "2a", 0, 0, 0], ["Ga", "2b", 0, 0, 0.5]], "relaxed_in": "r²SCAN", "starting_structure": "a calculated one from the Alexandria database"}, "ground_state": {"method": "r²SCAN", "program": "dft", "energy_above_hull_meV_per_atom": 17, "magnetic_order": "none"}, "notes_on_the_results": {"notes": ["By Löwdin's projections, Ga's p orbital along the axis of Vzz holds 0.95 electrons, and the two across it 1.00 each on average. These counts move charge from anions to cations, so they compare only between sites with like neighbours, and to about 0.03 electron. In our tests an imbalance of under 0.2 electron followed the gradient poorly.", "At Zr and Zn, a coarser mesh of k-points may change the gradient by up to a quarter, or by 0.04 × 10²¹ V/m² where it is small."]}, "run_times": {"this_property": ["r²SCAN single point with electric field gradients (6 atoms, 16×16×16 k-mesh): 19 s on 16 vCPUs (AMD EPYC).", "r²SCAN single point with electric field gradients (6 atoms, 13×13×13 k-mesh): 31 s on 4 vCPUs (AMD EPYC).", "r²SCAN single point (6 atoms, 720 k-points): 19 s on 4 vCPUs (AMD EPYC).", "Together these used 8.4 vCPU-minutes."]}}